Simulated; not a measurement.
{"material": "amorphous Ge₂₀Se₆₄S₁₆", "family": "selector and phase-change alloys", "design": {"base": "Se", "second": "Ge", "second_percent": 20, "third": "S", "third_percent": 16, "fourth": null, "fourth_percent": 0}, "nominal_atomic_percent": {"Ge": 20.0, "S": 16.0, "Se": 64.0}, "method": "One cell of this glass, which learned potentials quenched from the melt and DFT then relaxed. One cell's values scatter about the glass's. The melts were cooled under a load, which was chosen to bring six trial glasses near their measured densities. So fast a quench leaves more disorder than a real glass has, and the composition may really crystallise or unmix. VASP then calculated the cells in r²SCAN+rVV10 at one k-point, without spin. A cell counts as relaxed if no force is over 0.15 eV/Å. A learned potential proposes how the ions follow a strain or a field, and directions in which it slides are pinned. That can leave one cell's modulus a fifth too high. The moduli are Voigt's averages, an upper bound. Neighbours are counted within 0.4 Å of the sum of their covalent radii but not across four-membered rings, and their means are over the atoms. The mean bond length averages each kind of bond's median. The formation energy is from the elements' crystals and molecules, whose runs had their own cutoff and k-meshes, with no correction. The electrons' responses are plain r²SCAN's. The spectrum is of independent electrons on a finer mesh, with the empty bands raised by HSE06's shift. Tauc's line is fitted where α is 100,000 to 400,000 per cm. The index is at 1550 nm, from that spectrum alone. The index leaves out the defects' absorption, below the Tauc gap or under 0.25 eV in r²SCAN. A nearly gapless cell's index can be a fifth from the others'.", "check_against_measurements": {"summary": "Against measurements on chalcogenide films and glasses, this method's mean error, and its root-mean-square error in a change, were: density 3% low and 4% (32 cases, and 1 with no value); Young's modulus 14% low and 20% (32 cases); index 7% high and 11% (18 cases); dielectric constant κ 4% high and 24% (8 cases, and 2 with no value); Tauc gap 22% low and 29% (27 cases). Over amorphous materials of all sorts, they were 1% high and 2% for 50 bond lengths, and 1% high and 13% for 53 coordination numbers. Between like materials the Tauc gap did no better than predicting no change. There were too few cases to judge dielectric constant κ. No formation energy or thermal conductivity was compared.", "properties": {"density": {"bar": "met", "least_change_taken_as_resolved": "10%"}, "Young's modulus": {"bar": "missed, with an error in a change of 20%, against a bar of 13% and 44% for predicting no change", "least_change_taken_as_resolved": "22%"}, "refractive index": {"bar": "missed, with an error in a change of 11%, against a bar of 3.5% and 22% for predicting no change", "least_change_taken_as_resolved": "13%"}, "mean bond length": {"bar": "missed, with an error in a change of 2.7% among films, against a bar of 2% and 22% for predicting no change", "least_change_taken_as_resolved": "4%"}, "mean coordination number": {"bar": "missed, with an error in a change of 13% (15% among films), against a bar of 10% and 69% for predicting no change", "least_change_taken_as_resolved": "17%"}}, "failed": {"Tauc gap, between like materials": "an error in a change of 29%, against a bar of 9% and 24% for predicting no change"}}, "atoms_in_the_cell": {"Ge": 20, "S": 16, "Se": 64}, "density_g_per_cm3": 3.793, "youngs_modulus_gpa": 12.525, "mean_coordination": 2.4, "mean_bond_length_angstrom": 2.333, "formation_energy_ev_per_atom": -0.12, "bulk_modulus_gpa": 11.525, "shear_modulus_gpa": 4.748, "failures": [], "structure_from_the_learned_potential": {"cubic_cell_side_angstrom": 14.544, "positions_angstrom": {"Ge": [[0.124, 13.907, 5.834], [9.338, 5.763, 3.265], [0.234, 8.647, 6.773], [5.114, 1.334, 4.79], [5.619, 13.33, 13.519], [13.214, 0.846, 9.019], [0.871, 12.347, 0.979], [11.937, 14.034, 11.458], [0.101, 12.232, 12.659], [2.277, 1.782, 4.398], [8.538, 8.865, 1.847], [1.236, 6.144, 14.183], [7.589, 13.775, 6.359], [7.655, 11.004, 7.449], [8.778, 8.444, 5.498], [10.799, 2.684, 3.015], [0.733, 10.948, 4.08], [1.936, 4.584, 2.463], [9.558, 8.502, 8.961], [5.04, 1.817, 12.026]], "S": [[4.772, 0.801, 13.987], [10.482, 8.695, 6.926], [8.596, 6.691, 1.386], [3.348, 0.835, 6.106], [11.729, 2.459, 1.005], [0.758, 10.629, 14.083], [14.16, 9.131, 4.674], [3.938, 1.612, 2.908], [1.489, 12.143, 5.806], [7.005, 12.791, 0.672], [8.777, 3.641, 2.904], [8.37, 14.312, 0.886], [6.15, 12.627, 7.669], [8.156, 6.343, 5.089], [6.853, 9.328, 6.209], [5.582, 4.987, 10.666]], "Se": [[3.291, 2.903, 8.994], [7.849, 6.878, 8.96], [0.771, 2.905, 1.251], [11.563, 13.7, 9.133], [13.574, 10.171, 8.186], [9.493, 10.118, 0.057], [4.085, 4.952, 1.458], [5.552, 4.053, 12.664], [13.828, 6.451, 6.648], [5.278, 5.729, 3.344], [3.996, 11.609, 13.766], [9.901, 9.46, 3.677], [12.229, 2.939, 8.414], [6.049, 3.266, 5.792], [2.366, 8.157, 11.365], [2.599, 8.716, 7.283], [5.381, 8.335, 0.348], [0.78, 6.6, 1.912], [9.266, 12.134, 6.149], [12.317, 11.917, 12.43], [12.015, 3.903, 4.661], [6.584, 14.133, 4.251], [10.258, 13.605, 0.044], [6.911, 0.867, 10.928], [2.94, 12.58, 2.128], [10.641, 3.476, 11.332], [6.321, 9.632, 2.114], [8.496, 1.12, 7.422], [9.045, 5.004, 8.227], [6.364, 2.06, 7.798], [0.702, 0.501, 7.838], [3.524, 5.06, 9.908], [2.691, 10.351, 2.858], [0.281, 0.674, 3.85], [6.203, 13.176, 11.212], [13.947, 7.02, 12.982], [13.808, 0.977, 11.313], [0.453, 6.796, 10.902], [9.482, 4.13, 13.334], [13.772, 4.281, 9.596], [4.69, 10.398, 11.897], [2.947, 1.561, 10.895], [1.245, 12.185, 10.572], [8.349, 10.432, 9.632], [8.774, 3.463, 9.954], [4.282, 7.621, 4.205], [11.455, 8.131, 10.302], [11.318, 0.512, 5.798], [0.394, 10.035, 10.111], [11.208, 8.672, 13.983], [1.859, 4.108, 4.754], [3.314, 6.761, 6.295], [11.397, 4.422, 0.057], [10.471, 0.417, 3.59], [10.385, 7.318, 12.257], [3.268, 6.83, 13.105], [13.744, 12.008, 2.621], [0.643, 4.999, 7.886], [6.344, 8.96, 12.89], [0.543, 14.135, 14.021], [1.664, 3.796, 13.816], [12.48, 13.028, 5.919], [10.184, 0.492, 12.663], [11.689, 5.966, 3.564]]}}, "structure_relaxed_by_dft": {"cubic_cell_side_angstrom": 14.539, "positions_angstrom": {"Ge": [[0.193, 13.843, 5.854], [9.304, 5.749, 3.323], [0.19, 8.578, 6.863], [5.208, 1.427, 4.843], [5.443, 13.28, 13.385], [13.263, 0.746, 9.006], [0.733, 12.273, 0.999], [11.854, 14.093, 11.506], [14.427, 12.183, 12.681], [2.34, 1.757, 4.418], [8.544, 8.863, 1.874], [1.073, 5.872, 14.021], [7.719, 13.866, 6.378], [7.678, 11.063, 7.412], [8.746, 8.424, 5.521], [10.92, 2.771, 2.998], [0.761, 10.842, 4.124], [1.893, 4.437, 2.354], [9.563, 8.568, 8.986], [5.027, 1.799, 11.942]], "S": [[4.53, 0.738, 13.847], [10.474, 8.663, 6.934], [8.562, 6.684, 1.43], [3.443, 0.868, 6.152], [12.02, 2.931, 1.06], [0.551, 10.56, 14.09], [14.304, 8.932, 4.687], [4.031, 1.679, 2.945], [1.519, 12.039, 5.858], [6.927, 12.822, 0.487], [8.831, 3.604, 2.895], [8.07, 14.484, 0.829], [6.205, 12.728, 7.616], [8.074, 6.328, 5.129], [6.836, 9.364, 6.219], [5.715, 5.003, 10.759]], "Se": [[3.498, 3.061, 8.86], [7.843, 6.957, 9.055], [1.081, 2.58, 1.111], [11.54, 13.662, 9.161], [13.458, 10.135, 8.184], [9.542, 10.134, 0.106], [4.037, 5.069, 1.451], [5.551, 3.976, 12.725], [13.714, 6.401, 6.811], [5.185, 5.743, 3.399], [3.883, 11.501, 13.685], [9.901, 9.426, 3.714], [12.316, 2.863, 8.425], [6.084, 3.365, 5.906], [2.264, 8.153, 11.398], [2.507, 8.571, 7.476], [5.57, 8.271, 0.246], [0.455, 6.24, 1.735], [9.33, 12.154, 6.126], [12.09, 11.93, 12.456], [11.952, 3.916, 4.811], [6.776, 14.322, 4.261], [10.135, 14.047, 0.237], [6.938, 0.792, 10.981], [2.862, 12.514, 2.037], [10.732, 3.698, 11.359], [6.306, 9.64, 2.031], [8.621, 1.18, 7.505], [9.016, 5.084, 8.265], [6.458, 2.082, 7.87], [0.796, 0.394, 7.88], [3.696, 5.155, 9.913], [2.686, 10.293, 2.815], [0.359, 0.606, 3.862], [6.049, 13.133, 11.085], [13.783, 6.611, 12.712], [13.818, 0.935, 11.311], [0.495, 6.721, 10.721], [9.496, 4.191, 13.375], [13.997, 4.084, 9.537], [4.647, 10.321, 11.811], [3.007, 1.62, 10.68], [1.066, 12.179, 10.612], [8.356, 10.521, 9.614], [8.864, 3.506, 9.971], [4.242, 7.662, 4.278], [11.455, 8.187, 10.335], [11.325, 0.519, 5.683], [0.293, 10.003, 10.135], [11.23, 8.666, 13.973], [1.733, 4.062, 4.666], [3.154, 6.705, 6.263], [11.283, 4.802, 0.187], [10.839, 0.428, 3.327], [10.344, 7.337, 12.253], [3.102, 6.814, 13.147], [13.695, 11.907, 2.738], [0.739, 4.912, 7.753], [6.454, 9.068, 12.798], [0.336, 14.079, 14.063], [1.874, 3.616, 13.695], [12.5, 13.07, 5.992], [10.438, 0.905, 12.871], [11.635, 6.003, 3.736]]}}, "run_times": ["melt and quench on a learned NEP in LAMMPS, and an anneal on PET-MAD-S 1.6, 6 runs (100 atoms): 691 to 815 s each on 4 vCPUs (Intel Xeon).", "r²SCAN+rVV10 relaxation in VASP, 6 runs (100 atoms): 413 to 11,619 s each on 16 vCPUs (AMD EPYC, Intel Xeon).", "r²SCAN response to a field in VASP, 3 runs (100 atoms): 1,958 to 2,922 s each on 16 vCPUs (AMD EPYC).", "r²SCAN+rVV10 force constants in VASP, 3 runs (100 atoms): 510 to 875 s each on 16 vCPUs (AMD EPYC, Intel Xeon).", "r²SCAN+rVV10 elastic constants in VASP, 6 runs (100 atoms): 1,090 to 2,081 s each on 16 vCPUs (AMD EPYC, Intel Xeon).", "HSE06 levels in VASP, 4 runs (100 atoms): 179 to 2,008 s each on 16 vCPUs (AMD EPYC, Intel Xeon).", "r²SCAN optical spectrum in VASP, 4 runs (100 atoms): 537 to 2,023 s each on 16 vCPUs (AMD EPYC, Intel Xeon).", "r²SCAN response to a field in VASP, with no result: 118 s on 16 vCPUs (Intel Xeon)."]}